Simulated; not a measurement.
{"layers_of": "CH3O", "formula": "CH3O", "series": "Only the coverage changes.", "face": "Ru(10-15)", "about": "Part of a network of reactions for the thermal atomic layer deposition of Ru on itself. The slab was cut from the crystal at rev-vdW-DF2's lattice (a = 2.711, c = 4.276 Å), and is 7.2 Å thick, with its lowest 50% of atoms held. It has narrow (0001) terraces, between steps of both close-packed sorts. In rev-vdW-DF2's tests of this slab with Cl, CO and an adatom, a finer k-mesh than the energies' moved an energy of adsorption by up to 0.01 eV (0.6%), a wider cell (where the site was the same) by 0.01 eV (0.6%), and more held layers by 0.13 eV (7.0%), where the percentages are of those energies' mean size.", "method": "Plane-wave PAW DFT in our DFT code. rev-vdW-DF2 made the structures and vibrations, from starts that learned potentials proposed, and r²SCAN+rVV10, optB88-vdW and RPBE are single points on those structures. optB88-vdW is close kin to rev-vdW-DF2, so their agreement shows little. RPBE has no dispersion, so it binds large fragments too weakly, to the slab and to each other. A star marks what is adsorbed. Energies are electronic, with no zero-point energy unless they say so. PET-MAD ran with D3 dispersion. The slab is Ru80, with its lowest 40 atoms held, in a cell of 1.35 nm² by 25 Å, with a dipole correction. Its k-mesh is 2×2 shifted for structures and 3×3 for energies, which are extrapolated from a Gaussian smearing of 0.2 eV. Each energy had a search for lower electronic states. rev-vdW-DF2's also tested for a magnet, and the other methods have spin only where it found one. Each layer is the lowest that was found with every copy whole and touching the slab, and with no atom of the slab over about 1.8 Å from its site. It has to repeat with the cell, so an order that doesn't fit is missed. Copies may not come within bonding distance, of about 1.25 single bonds, except by metal, Si or B atoms, or as bare P. Nothing here tests a layer against breaking up, or against a compound of the film.", "known_errors": ["Against 9 binding energies of H, O and small molecules on Ru, Rh and Ir, derived from measurements, the mean absolute error was 0.33 eV (29% of the mean size) in rev-vdW-DF2, 0.49 (43%) in r²SCAN+rVV10, 0.33 (29%) in optB88-vdW and 0.29 (25%) in RPBE. In rev-vdW-DF2, all of them were too strong. RPBE's error is mostly that of NH₃ and two alkanes, which it binds too weakly or not at all. In rev-vdW-DF2, 7 differences between them of over 0.2 eV (0.61 on average) were 25% off, and 100% had the right sign. So rev-vdW-DF2 missed our pass mark (0.2 eV and 25%, with differences under 50% off and 85% right in sign). Trends between faces are barely tested. No measured case had a halogen, a precursor or a large ligand, or was on Mo or a compound.", "Against the 7 densest layers seen in vacuum on Ru and Rh, the mean absolute error was 0.10 of a layer (17% of the mean size) in rev-vdW-DF2, 0.14 (23%) in r²SCAN+rVV10, 0.10 (17%) in optB88-vdW and 0.08 (14%) in RPBE. Ours end where one more molecule binds by under 30 kT, partly at assumed temperatures, and Cl's and Br's were 56% and 31% too dense in rev-vdW-DF2, though slow sticking may limit the measured ones. Against 2 measured falls of binding with coverage on Ru, the mean absolute error was 0.18 eV (41% of the mean size) in rev-vdW-DF2, 0.15 (34%) in r²SCAN+rVV10, 0.18 (40%) in optB88-vdW and 0.07 (16%) in RPBE. So rev-vdW-DF2 met our pass mark (20% in the layers, and 0.2 eV and 50% in the falls). No measured case was of a large ligand, or on Mo or a compound.", "For 42 random fragments and faces, a search twice as long from another seed differed by 0.010 eV a copy on average over 216 counts (4% of their mean change with coverage), and 0.24 at worst, where no atom of the slab had moved by over 0.8 Å. Where one had, it was 0.037 eV a copy on average over 69 counts (11% of their mean change with coverage), and 0.23 at worst.", "In 54 random cases with no spin in the narrower cells, VASP's r²SCAN+rVV10 gave the changes in a copy's mean energy with coverage within 0.011 eV of this program's on average (2.4% of their mean size), and 0.05 eV at worst."], "search": "At each count the learned potential PET-MAD began 48 to 128 relaxations, of ordered and random arrangements and of changes to the lowest. Another learned potential also ranked the lowest, with short anneals. DFT relaxed up to 5 of each count, and a lower one may exist.", "reaction": "CH4(g) + H2O(g) → CH3O* + 1.5 H2(g)", "how_to_read": "A further copy's energy is the mean for those added since the row before. Structures have z from the clean slab's highest atom, and leave out H. Distances between copies leave out H. Only the last listed copy vibrates, with everything else still, and it needn't be a typical one.", "clean_face_in_rev-vdW-DF2": {"sides_Å": [[12.57, 0.0], [-1.17, 10.78]], "repeats_of_its_smallest_cell": 4, "work_function_eV": 4.87, "highest_atoms_Å": "Ru 11.09 9.38 -2.29; Ru 11.38 6.69 -2.30; Ru 11.67 3.99 -2.30; Ru 11.97 1.30 -2.30; Ru 3.05 8.51 -1.58; Ru 3.34 5.82 -1.58; Ru 3.63 3.12 -1.58; Ru 3.93 0.43 -1.58; Ru 9.04 7.80 -1.49; Ru 9.34 5.10 -1.49; Ru 9.63 2.41 -1.49; Ru 8.75 10.49 -1.49; Ru 0.99 6.92 -0.91; Ru 1.29 4.23 -0.91; Ru 1.58 1.53 -0.91; Ru 0.70 9.62 -0.91; Ru 6.67 8.90 -0.76; Ru 6.97 6.21 -0.76; Ru 7.26 3.52 -0.76; Ru 7.55 0.82 -0.76; Ru 11.30 8.04 -0.15; Ru 11.60 5.35 -0.15; Ru 11.89 2.65 -0.15; Ru 11.01 10.74 -0.15; Ru 4.74 7.33 0.00; Ru 5.03 4.64 0.00; Ru 5.32 1.94 0.00; Ru 4.44 10.03 0.00"}, "layers": [{"copies": 1, "per_nm²": 0.7, "each_further_copy_eV": {"rev-vdW-DF2": -0.03, "r²SCAN+rVV10": -0.05, "optB88-vdW": -0.11, "RPBE": 0.66, "range": "0.77 eV, 362% of their mean size (0.08 eV without RPBE)", "signs": "differ, but only by RPBE's"}, "in_rev-vdW-DF2": {"copies_by_their_bonds": {"O to 2 Ru": 1}, "bonds_to_the_slab_Å": {"O–Ru": "2.07"}, "mean_bader_charge_e": -0.47, "work_function_eV": 4.69, "largest_move_of_a_slab_atom_Å": 0.06, "the_last_copy's_wavenumbers_cm-1": "70 107 126 182 303 359 981 1112 1131 1403 1423 1427 2896 2972 2999", "structure_Å": "C 9.65 9.23 2.33; O 10.77 9.35 1.44"}}, {"copies": 4, "per_nm²": 3.0, "each_further_copy_eV": {"rev-vdW-DF2": -0.01, "r²SCAN+rVV10": -0.04, "optB88-vdW": -0.11, "RPBE": 0.71, "range": "0.82 eV, 377% of their mean size (0.10 eV without RPBE)", "signs": "differ, but only by RPBE's"}, "mean_of_all_copies_eV": {"rev-vdW-DF2": -0.02, "r²SCAN+rVV10": -0.04, "optB88-vdW": -0.11, "RPBE": 0.7}, "in_rev-vdW-DF2": {"copies_by_their_bonds": {"O to 2 Ru": 4}, "bonds_to_the_slab_Å": {"O–Ru": "2.05 to 2.08"}, "to_the_nearest_other_copy_Å": "5.13", "mean_bader_charge_e": -0.49, "work_function_eV": 4.13, "largest_move_of_a_slab_atom_Å": 0.12, "the_last_copy's_wavenumbers_cm-1": "80 122 125 206 356 357 959 1115 1128 1400 1421 1426 2896 2973 2997", "structure_Å": "C 9.91 6.53 2.31; O 11.05 6.66 1.46; C 10.49 1.14 2.31; O 11.63 1.27 1.46; C 3.77 3.14 2.35; O 4.91 3.26 1.48; C 3.18 8.53 2.35; O 4.32 8.65 1.48"}}, {"copies": 6, "per_nm²": 4.4, "each_further_copy_eV": {"rev-vdW-DF2": 0.45, "r²SCAN+rVV10": 0.43, "optB88-vdW": 0.34, "RPBE": 1.31, "range": "0.97 eV, 153% of their mean size (0.11 eV without RPBE)", "signs": "agree"}, "mean_of_all_copies_eV": {"rev-vdW-DF2": 0.14, "r²SCAN+rVV10": 0.11, "optB88-vdW": 0.04, "RPBE": 0.9}, "in_rev-vdW-DF2": {"copies_by_their_bonds": {"O to 2 Ru": 6}, "bonds_to_the_slab_Å": {"O–Ru": "2.01 to 2.14"}, "to_the_nearest_other_copy_Å": "2.86 to 2.89", "mean_bader_charge_e": -0.48, "work_function_eV": 3.89, "largest_move_of_a_slab_atom_Å": 0.14, "the_last_copy's_wavenumbers_cm-1": "67 111 160 212 355 379 980 1120 1125 1398 1416 1419 2848 2935 2971", "structure_Å": "C -0.19 6.75 2.62; O -1.15 6.68 1.57; C 10.05 3.73 2.17; O 11.24 3.81 1.40; C 9.46 9.28 2.18; O 10.65 9.46 1.41; C 3.75 3.05 2.35; O 4.91 3.14 1.51; C 3.20 8.65 2.37; O 4.34 8.78 1.52; C 6.08 6.12 2.62; O 4.96 6.00 1.74"}}, {"copies": 8, "per_nm²": 5.9, "each_further_copy_eV": {"rev-vdW-DF2": 0.46, "r²SCAN+rVV10": 0.41, "optB88-vdW": 0.36, "RPBE": 1.4, "range": "1.04 eV, 158% of their mean size (0.10 eV without RPBE)", "signs": "agree"}, "mean_of_all_copies_eV": {"rev-vdW-DF2": 0.22, "r²SCAN+rVV10": 0.19, "optB88-vdW": 0.12, "RPBE": 1.03}, "in_rev-vdW-DF2": {"copies_by_their_bonds": {"O to 2 Ru": 7, "O to 3 Ru": 1}, "bonds_to_the_slab_Å": {"O–Ru": "2.04 to 2.17"}, "to_the_nearest_other_copy_Å": "2.78 to 3.08", "mean_bader_charge_e": -0.49, "work_function_eV": 3.58, "largest_move_of_a_slab_atom_Å": 0.15, "the_last_copy_is_bonded": "O to 2 Ru", "the_last_copy's_wavenumbers_cm-1": "81 109 168 206 362 385 999 1124 1124 1397 1420 1431 2885 2949 2954", "structure_Å": "C -0.20 6.73 2.63; O -1.19 6.68 1.61; C 9.93 3.79 2.01; O 11.13 3.93 1.28; C 9.34 9.18 2.01; O 10.54 9.31 1.28; C 3.66 3.15 2.30; O 4.85 3.19 1.51; C 3.08 8.57 2.30; O 4.25 8.73 1.51; C 6.15 6.14 2.59; O 5.02 6.01 1.73; C 7.08 0.77 2.61; O 6.70 0.74 1.24; C 0.34 1.34 2.64; O -0.64 1.28 1.61"}}, {"copies": 9, "per_nm²": 6.6, "each_further_copy_eV": {"rev-vdW-DF2": 0.91, "r²SCAN+rVV10": 0.85, "optB88-vdW": 0.77, "RPBE": 2.09, "range": "1.32 eV, 114% of their mean size (0.14 eV without RPBE)", "signs": "agree"}, "mean_of_all_copies_eV": {"rev-vdW-DF2": 0.3, "r²SCAN+rVV10": 0.26, "optB88-vdW": 0.19, "RPBE": 1.14}, "in_rev-vdW-DF2": {"copies_by_their_bonds": {"O to 2 Ru": 8, "O to 3 Ru": 1}, "bonds_to_the_slab_Å": {"O–Ru": "2.04 to 2.25"}, "to_the_nearest_other_copy_Å": "2.73 to 3.07", "mean_bader_charge_e": -0.49, "work_function_eV": 3.46, "largest_move_of_a_slab_atom_Å": 0.18, "the_last_copy_is_bonded": "O to 2 Ru", "the_last_copy's_wavenumbers_cm-1": "102 139 197 233 262 341 992 1101 1120 1395 1418 1422 2905 2974 2978", "structure_Å": "C -0.98 6.79 2.75; O -1.70 6.67 1.53; C 9.91 3.68 2.01; O 11.12 3.89 1.29; C 9.23 9.31 1.95; O 10.47 9.36 1.29; C 5.07 3.19 2.77; O 4.58 3.19 1.43; C 3.10 8.57 2.31; O 4.26 8.72 1.50; C 6.47 6.34 2.41; O 5.24 6.05 1.74; C 0.60 1.37 2.54; O -0.48 1.29 1.62; C 7.19 0.44 2.57; O 6.71 0.68 1.25; C 1.86 5.20 2.04; O 1.14 5.47 0.85"}}, {"copies": 12, "per_nm²": 8.9, "each_further_copy_eV": {"rev-vdW-DF2": 1.06, "r²SCAN+rVV10": 0.99, "optB88-vdW": 0.93, "RPBE": 2.31, "range": "1.38 eV, 104% of their mean size (0.13 eV without RPBE)", "signs": "agree"}, "mean_of_all_copies_eV": {"rev-vdW-DF2": 0.49, "r²SCAN+rVV10": 0.44, "optB88-vdW": 0.38, "RPBE": 1.44}, "in_rev-vdW-DF2": {"copies_by_their_bonds": {"O to 2 Ru": 8, "O to 1 Ru": 2, "O to 3 Ru": 2}, "bonds_to_the_slab_Å": {"O–Ru": "1.97 to 2.33"}, "to_the_nearest_other_copy_Å": "2.66 to 3.06", "mean_bader_charge_e": -0.5, "work_function_eV": 3.34, "largest_move_of_a_slab_atom_Å": 0.19, "the_last_copy_is_bonded": "O to 2 Ru", "the_last_copy's_wavenumbers_cm-1": "151 175 219 245 336 417 996 1116 1127 1391 1421 1445 2894 2946 3019", "structure_Å": "C 2.04 3.76 2.06; O 1.46 3.16 0.92; C 11.17 3.84 2.61; O 10.92 3.89 1.21; C 9.28 9.29 1.98; O 10.51 9.33 1.27; C 3.85 0.46 2.21; O 5.06 0.48 1.46; C 8.77 1.69 1.90; O 7.90 0.82 1.22; C 1.79 8.13 1.95; O 0.93 8.23 0.85; C 11.59 6.99 2.86; O 11.08 6.66 1.58; C 5.92 3.01 2.95; O 5.24 3.24 1.72; C 8.26 5.47 1.91; O 8.17 5.07 0.55; C 6.01 9.05 2.65; O 5.76 8.80 1.27; C 4.47 6.07 2.81; O 4.20 5.99 1.42; C 12.87 0.95 2.68; O 11.94 1.18 1.63"}}, {"copies": 14, "per_nm²": 10.3, "each_further_copy_eV": {"rev-vdW-DF2": 2.1, "r²SCAN+rVV10": 1.98, "optB88-vdW": 2.0, "RPBE": 3.59, "range": "1.61 eV, 67% of their mean size (0.12 eV without RPBE)", "signs": "agree"}, "mean_of_all_copies_eV": {"rev-vdW-DF2": 0.72, "r²SCAN+rVV10": 0.66, "optB88-vdW": 0.61, "RPBE": 1.74}, "in_rev-vdW-DF2": {"copies_by_their_bonds": {"O to 2 Ru": 9, "O to 3 Ru": 3, "O to 1 Ru": 2}, "bonds_to_the_slab_Å": {"O–Ru": "1.99 to 2.32"}, "to_the_nearest_other_copy_Å": "2.68 to 3.00", "mean_bader_charge_e": -0.5, "work_function_eV": 3.27, "largest_move_of_a_slab_atom_Å": 0.23, "the_last_copy_is_bonded": "O to 3 Ru", "the_last_copy's_wavenumbers_cm-1": "185 240 257 310 345 396 960 1114 1115 1390 1433 1456 2935 2997 3024", "structure_Å": "C 10.29 9.58 2.80; O 10.39 9.50 1.40; C 3.43 2.90 2.11; O 4.64 3.22 1.43; C 9.53 1.08 1.54; O 9.32 1.01 0.13; C 1.82 5.60 1.83; O 1.00 4.68 1.14; C -0.87 6.79 2.78; O -1.23 6.68 1.43; C 6.04 0.84 2.94; O 5.27 0.56 1.78; C 7.48 3.68 2.45; O 7.98 3.64 1.15; C 3.64 8.51 2.75; O 3.78 8.53 1.34; C 6.80 8.90 2.28; O 7.49 9.00 1.07; C 5.05 5.73 3.04; O 5.45 5.97 1.70; C 8.67 6.46 1.59; O 8.72 6.43 0.15; C 10.92 3.77 2.71; O 10.85 3.75 1.30; C 0.95 9.68 2.00; O 0.81 8.74 0.96; C 0.71 1.75 2.59; O 0.58 1.52 1.19"}}, {"copies": 15, "per_nm²": 11.1, "each_further_copy_eV": {"rev-vdW-DF2": 2.92, "r²SCAN+rVV10": 2.86, "optB88-vdW": 2.91, "RPBE": 4.55, "range": "1.69 eV, 51% of their mean size (0.06 eV without RPBE)", "signs": "agree"}, "mean_of_all_copies_eV": {"rev-vdW-DF2": 0.86, "r²SCAN+rVV10": 0.81, "optB88-vdW": 0.76, "RPBE": 1.93}, "in_rev-vdW-DF2": {"copies_by_their_bonds": {"O to 2 Ru": 11, "O to 1 Ru": 3, "H to 1 Ru; O to 1 Ru": 1}, "bonds_to_the_slab_Å": {"H–Ru": "1.97", "O–Ru": "1.98 to 2.30"}, "to_the_nearest_other_copy_Å": "2.60 to 2.94", "mean_bader_charge_e": -0.48, "work_function_eV": 3.41, "largest_move_of_a_slab_atom_Å": 0.28, "the_last_copy_is_bonded": "H to 1 Ru; O to 1 Ru", "the_last_copy's_wavenumbers_cm-1": "204 233 336 388 424 470 1048 1077 1124 1299 1390 1465 2293 2730 2955", "structure_Å": "C 11.57 1.30 2.68; O 12.26 1.33 1.45; C 3.87 11.34 2.82; O 3.67 11.23 1.42; C 10.46 6.59 2.49; O 10.48 6.61 1.07; C 1.73 8.86 1.87; O 1.34 9.87 1.01; C 4.99 8.58 3.07; O 5.27 8.71 1.68; C 4.06 5.61 2.86; O 4.39 5.91 1.51; C 7.34 6.54 2.34; O 7.79 6.10 1.10; C 9.09 3.45 1.28; O 9.84 2.49 0.60; C 2.45 1.93 2.05; O 2.85 1.95 0.70; C 8.53 9.25 1.25; O 9.00 10.39 0.57; C 6.19 3.40 2.72; O 5.17 3.32 1.73; C 8.33 0.71 2.41; O 7.48 0.94 1.33; C 11.68 9.40 2.97; O 11.24 9.28 1.64; C -0.23 4.21 2.93; O -0.81 4.12 1.65; C 1.61 5.88 1.32; O 1.93 4.60 0.99"}}, {"copies": 16, "per_nm²": 11.8, "each_further_copy_eV": {"rev-vdW-DF2": 3.57, "r²SCAN+rVV10": 3.44, "optB88-vdW": 3.45, "RPBE": 5.02, "range": "1.58 eV, 41% of their mean size (0.13 eV without RPBE)", "signs": "agree"}, "mean_of_all_copies_eV": {"rev-vdW-DF2": 1.03, "r²SCAN+rVV10": 0.97, "optB88-vdW": 0.93, "RPBE": 2.12}, "in_rev-vdW-DF2": {"copies_by_their_bonds": {"O to 2 Ru": 13, "O to 3 Ru": 2, "C to 1 Ru; H to 1 Ru; O to 2 Ru": 1}, "bonds_to_the_slab_Å": {"C–Ru": "2.43", "H–Ru": "1.87", "O–Ru": "2.00 to 2.35"}, "to_the_nearest_other_copy_Å": "2.61 to 2.91", "mean_bader_charge_e": -0.5, "work_function_eV": 3.27, "largest_move_of_a_slab_atom_Å": 0.48, "the_last_copy_is_bonded": "O to 2 Ru", "the_last_copy's_wavenumbers_cm-1": "203 228 243 285 332 403 991 1112 1113 1410 1432 1460 2880 2974 3001", "structure_Å": "C 6.39 0.37 3.01; O 6.22 0.55 1.62; C 10.42 9.14 2.60; O 10.18 9.19 1.20; C 3.46 8.73 2.73; O 3.43 8.68 1.32; C 12.16 1.30 3.20; O 12.11 1.17 1.79; C 8.02 10.56 1.73; O 7.71 10.47 0.35; C 1.74 3.36 2.16; O 1.43 2.90 0.84; C 4.46 2.58 2.75; O 4.23 2.89 1.38; C 7.31 4.06 2.65; O 6.81 3.88 1.34; C 9.35 2.57 1.44; O 10.12 2.15 0.34; C 6.76 7.79 2.69; O 6.21 8.34 1.52; C 11.17 4.40 2.97; O 11.72 4.18 1.69; C -0.08 7.17 2.81; O -0.91 6.92 1.68; C 8.81 6.35 1.21; O 9.53 5.36 0.56; C 2.37 -0.02 1.91; O 1.61 -0.91 1.13; C 1.94 6.23 1.13; O 2.62 5.27 0.36; C 4.38 5.76 3.15; O 4.77 5.92 1.80"}}, {"copies": 17, "per_nm²": 12.6, "each_further_copy_eV": {"rev-vdW-DF2": 5.28, "r²SCAN+rVV10": 5.39, "optB88-vdW": 5.19, "RPBE": 6.74, "range": "1.55 eV, 27% of their mean size (0.20 eV without RPBE)", "signs": "agree"}, "mean_of_all_copies_eV": {"rev-vdW-DF2": 1.28, "r²SCAN+rVV10": 1.23, "optB88-vdW": 1.18, "RPBE": 2.4}, "in_rev-vdW-DF2": {"copies_by_their_bonds": {"O to 2 Ru": 10, "O to 3 Ru": 4, "O to 1 Ru": 2, "C to 1 Ru; O to 2 Ru": 1}, "bonds_to_the_slab_Å": {"C–Ru": "2.37", "O–Ru": "1.91 to 2.27"}, "to_the_nearest_other_copy_Å": "2.51 to 2.78", "mean_bader_charge_e": -0.49, "work_function_eV": 3.4, "largest_move_of_a_slab_atom_Å": 0.58, "the_last_copy_is_bonded": "O to 2 Ru", "the_last_copy's_wavenumbers_cm-1": "181 241 268 352 367 399 967 1110 1118 1412 1445 1464 2884 2929 2996", "structure_Å": "C 10.31 6.38 2.50; O 10.34 6.57 1.11; C 7.06 0.52 2.67; O 6.69 0.56 1.30; C 10.57 9.31 2.97; O 11.20 9.36 1.70; C 3.83 9.08 2.87; O 3.68 8.76 1.49; C 12.43 1.32 3.19; O 12.12 1.27 1.81; C 8.51 10.19 1.45; O 7.82 10.42 0.26; C 2.20 2.86 1.95; O 1.55 2.74 0.71; C 4.12 1.81 3.65; O 4.58 1.54 2.38; C 6.57 3.62 2.79; O 6.29 3.49 1.40; C 9.52 2.55 1.66; O 10.17 2.42 0.42; C 7.02 7.93 2.54; O 6.34 8.44 1.42; C 12.11 4.30 3.24; O 12.08 4.26 1.83; C 0.78 7.58 2.41; O 0.27 7.17 1.14; C 8.01 5.65 1.19; O 8.66 4.65 0.46; C 2.39 -0.22 1.85; O 2.52 -1.20 0.87; C 2.40 5.62 1.51; O 2.92 4.94 0.37; C 4.61 6.01 3.19; O 4.98 6.02 1.82"}}], "denser_layers": "The search stopped once further copies bound over 3.5 eV more weakly than a lone one on PET-MAD. Beyond 15 in the cell further copies bind over 3.5 eV more weakly than a lone one in rev-vdW-DF2, so those rows are forced packings. A real layer may saturate well before that.", "lower_structures": ["In rev-vdW-DF2, with 17 in the cell, a start in which a copy rose out of contact with the slab ended 1.98 eV a cell lower, so that layer is at best metastable."], "whether_the_methods_agree_on_further_copies": {"margin_eV": 0.05, "on_each_member's_sign": {"agree": 8, "disagree": 2}, "on_each_pair's_order": {"agree": 43, "disagree": 0, "too_close_to_tell": 2}}, "run_times": ["a search for a fragment's layers with the learned potential PET-MAD (180 atoms): 9,748 s on 16 vCPUs (AMD EPYC).", "anneals by molecular dynamics, and relaxations with a learned potential, and not DFT, 10 runs (85 to 165 atoms): 112 to 145 s each on one shared H100.", "relaxations with a learned potential, and not DFT, 10 runs (85 to 165 atoms): 1 to 2 s each on one shared H100.", "rev-vdW-DF2 relaxation of a slab in our DFT code, 43 runs (80 to 165 atoms): 45 to 929 s each on 16 vCPUs (AMD EPYC, Intel Xeon).", "rev-vdW-DF2 single point on a slab in our DFT code, with a search for lower electronic states, 12 runs (80 to 165 atoms): 31 to 702 s each on 16 vCPUs (AMD EPYC).", "r²SCAN+rVV10 single point on a slab in our DFT code, with a search for lower electronic states, 11 runs (80 to 165 atoms): 170 to 344 s each on 16 vCPUs (AMD EPYC).", "optB88-vdW single point on a slab in our DFT code, with a search for lower electronic states, 11 runs (80 to 165 atoms): 45 to 152 s each on 16 vCPUs (AMD EPYC, Intel Xeon).", "RPBE single point on a slab in our DFT code, with a search for lower electronic states, 11 runs (80 to 165 atoms): 39 to 101 s each on 16 vCPUs (AMD EPYC).", "rev-vdW-DF2 force constants of an adsorbate by finite differences in our DFT code, 10 runs (85 to 165 atoms): 598 to 1,106 s each on 16 vCPUs (AMD EPYC)."]}